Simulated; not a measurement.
{"formula": "Cr2S3", "space_group": "R-3", "property": "magnetic ordering temperature, exchange couplings and magnons", "method": {"name": "r²SCAN fit to collinear orders' energies, with a classical Monte Carlo", "program": "The DFT code and UppASD 6.0.2", "known_error": "On insulators in our tests, it came within a quarter of the measured ordering temperature for 8 of 17, and was mostly too high."}, "notes": ["These values belong to the calculated collinear order, which may well not be the real one, and another order would have others.", "The couplings are from the energies of collinear orders, with the relaxed crystal held. 13 runs were made, in cells of up to 20 atoms. The k-meshes have 50 to 100 points.", "The Curie–Weiss temperature is much rougher than an ordering temperature, and can have the wrong sign where couplings compete.", "A coupling's neighbours are the number of such pairs that an atom of its first site has, on average.", "With the same couplings, quantum spins S would have mean-field and Curie–Weiss temperatures (S + 1)/S times as large as these classical ones.", "For Cr, Mn, Fe and Ni, r²SCAN's couplings are about 1.2 to 2.2 times too strong (judging by Alaei et al., arXiv:2504.15764). Classical spins order too low, which partly hides that in the temperature.", "An element's sites are numbered as they come in the structure.", "The remaining notes are on the crystal's structure and ground state.", "r²SCAN can choose the wrong magnetic order, or give one to a crystal that really has none."], "caution": "The crystal's structure or ground state is in some doubt; see the notes after the results.", "values": {"curie_temperature_K": 95, "mean_field_temperature_K": 173, "curie_weiss_temperature_K": -137, "model_keeps_the_order": true, "magnon_bandwidth_meV": 33, "mean_spins_with_what_they_induce_μB": {"Cr1": 3.0, "Cr2": 3.0, "Cr3": 3.0}, "chief_couplings": [{"pair": "Cr1–Cr3", "distance_Å": 2.92, "neighbours": 2, "spins": "opposed", "J_meV": -27.5}, {"pair": "Cr1–Cr3", "distance_Å": 4.36, "neighbours": 6, "spins": "opposed", "J_meV": 2.3}, {"pair": "Cr2–Cr3", "distance_Å": 3.44, "neighbours": 6, "spins": "opposed", "J_meV": -4.6}, {"pair": "Cr2–Cr3", "distance_Å": 5.49, "neighbours": 2, "spins": "opposed", "J_meV": -5.8}, {"pair": "Cr3–Cr3", "distance_Å": 3.45, "neighbours": 3, "spins": "parallel", "J_meV": 3.9}, {"pair": "Cr3–Cr3", "distance_Å": 5.83, "neighbours": 1, "spins": "parallel", "J_meV": -7.2}, {"pair": "Cr1–Cr2", "distance_Å": 4.44, "neighbours": 6, "spins": "parallel", "J_meV": 0.8}]}, "measured": ["The measured magnetic order is ferrimagnetic, at low temperature (quoted by Zhang et al., Nanomaterials, 2026).", "The measured Curie temperature is about 120 K (quoted by Zhang et al., Nanomaterials, 2026).", "A real order can be non-collinear, or repeat over a longer distance than any of the few arrangements that are calculated.", "Measured: Curie temperature 120 K (rhombohedral).", "Measured: Curie-Weiss temperature -585 K (trigonal, Curie-Weiss fit above 300 K).", "Measured: Curie-Weiss temperature -636 K (β).", "Measured: Curie-Weiss temperature -610 K (rhombohedral, fitted over 245-940 K)."], "structure": {"cell": {"a": 5.957, "c": 16.807}, "sites": [["Cr", "3a", 0, 0, 0], ["Cr", "3b", 0, 0, 0.5], ["Cr", "6c", 0, 0, 0.1735], ["S", "18f", 0.0058, 0.3247, 0.0867]], "relaxed_in": "r²SCAN", "starting_structure": "a calculated one from the Materials Project"}, "ground_state": {"method": "r²SCAN", "program": "dft", "energy_above_hull_meV_per_atom": 0, "magnetic_order": "ferrimagnetic", "kind_of_order_is_decided_in_this_method": false}, "notes_on_the_results": {"notes": ["They are fitted to E = −Σ J e·e over pairs of unit vectors, so a positive J favours parallel spins. There are 7 couplings, out to 5.8 Å, which take in those of longer bonds. The fit misses the energies by 0.20 meV per spin, where those energies span 41 meV per spin.", "All of one atom's couplings add up to: Cr1 +45.9, Cr2 +44.1, Cr3 +44.6 meV. In such a sum each counts as positive where it favours this order. In the model, parallel spins lie 40 meV per spin above this order, with the structure held.", "In the model this order is stable against every small turn, so no spiral, canting or other order lies lower.", "The magnons are from linear spin-wave theory without anisotropy, and long waves travel at 9.9 km/s in the fastest direction and 6.1 in the slowest.", "The remaining notes are on the crystal's structure and ground state.", "The magnetic order is undecided, since the runs disagree on how the lowest states rank. Its opposed Cr moments are equal, as in an antiferromagnet, and it counts as ferrimagnetic only because no symmetry relates their sites.", "Against the structure on which the magnetic orders were first compared, the lowest one's relaxation strains the crystal by up to 1.1% and shifts atoms by up to 0.08 Å.", "Without a U, the gap in r²SCAN of a compound with moments on an open d shell can be several times too narrow."]}, "run_times": {"this_property": ["r²SCAN single point, 8 runs (spin-polarised): from 8 s (10 atoms, 100 k-points) to 68 s (20 atoms, 50 k-points) on 4 vCPUs, summing to 3.5 min.", "r²SCAN single point, 5 runs (20 atoms, 60 k-points, spin-polarised): 22 to 36 s each on 16 vCPUs, summing to 2.6 min.", "UppASD, classical Heisenberg Monte Carlo temperature scan with the model's ground state and spin waves (4 spins and 26 couplings per cell, supercells of some thousands of spins): 40 s on 16 vCPUs (AMD EPYC).", "Together these used 66 vCPU-minutes."]}}